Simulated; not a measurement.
{"formula": "La6RuRh", "space_group": "R-3", "property": "optical response and colour of a metal", "method": {"name": "r²SCAN", "program": "dft", "known_error": "In our tests on 21 metals, its reflectance near 633 nm missed the measured one by 4 percentage points in the median, but by 19 to 28 in copper, TiN and AuAl₂, and in an earlier test by 38 in VN."}, "notes": ["The spectrum is that of independent particles, without local fields or spin–orbit coupling. The free electrons' damping isn't calculated, but taken as 0.1 eV. The transitions between bands are smeared by 0.1 eV, and their lifetimes, which would smooth peaks and dips, are left out.", "A reflectance is a flat surface's at normal incidence, and the colour is that of its mirror reflection in daylight. They and ε are means over polarisations. The film is free-standing and has that mean ε, and the sunlight is AM1.5G. The sphere is far smaller than the wavelength, and a value for a range is a mean over photon energy.", "r²SCAN misplaces the f levels of La, so the transitions from or to them are unreliable.", "The lowest plasmon is taken as the first energy at which ε₁ rises through zero with an ε₂ under 2, or under 5 if that zero is sharp. The strongest peak of energy loss can lie far higher. Over 8 eV ε₁ often grazes zero, so the plasmon can be many eV wide, and another zero could have counted. Its energy hasn't been tested against measurement."], "values": {"unscreened_plasma_energy_of_free_electrons_eV": 2.42, "least_unscreened_plasma_energy_over_polarisations_eV": 2.36, "polarisation_of_plasmon_and_onset": "none, as they are those of the mean ε", "lowest_plasmon_eV": 9.97, "interband_onset_eV": null, "reflectance_percent": {"450 nm": 51, "550 nm": 54, "633 nm": 58, "650 nm": 58}, "permittivity_at_633_nm": {"ε1": -4.7, "ε2": 19}, "interband_ε2": {"0.5 eV": 63, "0.75 eV": 37, "1 eV": 41, "1.25 eV": 33, "1.5 eV": 26, "2 eV": 18, "3 eV": 12, "5 eV": 4.8}, "plasmonic_quality_−ε1/ε2_at_633_nm": 0.25, "colour_CIELAB": {"L*": 79, "a*": 4, "b*": 3, "C*": 5}, "sunlight_absorbed_by_an_opaque_piece_percent": 41, "daylight_through_a_10_nm_film_percent": 28, "width_of_hyperbolic_range_eV": 0.0, "absorption_of_a_small_sphere_in_water_um2_per_um3": {"400 to 700 nm": 18, "700 to 1350 nm": 4.9}, "mean_interband_ε2_from_800_to_2500_nm": 38}, "structure": {"cell": {"a": 6.946, "c": 20.124}, "sites": [["La", "18f", 0.0039, 0.336, 0.5843], ["Ru", "3a", 0, 0, 0], ["Rh", "3b", 0, 0, 0.5]], "relaxed_in": "r²SCAN", "starting_structure": "a calculated one from the Alexandria database"}, "ground_state": {"method": "r²SCAN", "program": "dft", "energy_above_hull_meV_per_atom": 70, "magnetic_order": "none"}, "notes_on_the_results": {"notes": ["The free electrons' plasma energy is 2.42 eV (2.4 across c and 2.5 along c). The mean ε₁ first rises through zero at 0.74 eV, but with an ε₂ of 39 that is too damped to count as a plasmon. The lowest zero that is sharp, or has little loss, is the plasmon at 9.97 eV.", "The mean ε₂ of the transitions between bands is already over 1 at 0.3 eV, the lowest energy that is looked at, so no onset is given. A clear window, in which it stays under 1 just above the plasmon, is looked for only where the plasmon lies under 5 eV.", "At 633 nm, depending on the polarisation, it reflects 57% across c and 61% along c, a contrast of 4 points.", "The absorption of a small sphere of it in water has no strong, clear peak between 0.5 and 5 eV, but rises to 112 μm² per μm³ by 5 eV. The sphere's plasmon needs ε₁ near −3.5 and a small ε₂.", "From 1.07 eV to 1.25 eV, ε₁ is negative for one polarisation and positive for another. But to count as hyperbolic it has to be larger in size than ε₂ in both, and no such range is 0.05 eV wide. Within that stretch it comes nearest at 1.13 eV, where ε is −3.9 + 40i across c and 4.0 + 42i along c."]}, "run_times": {"this_property": ["r²SCAN single point with independent-particle optics (8 atoms, 245 k-points, 208 bands, k·p interpolation between the k-points): 3.2 min on 4 vCPUs (AMD EPYC)."]}}